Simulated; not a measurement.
{"formula": "CaY2Ni4In2", "space_group": "C2/m", "property": "plasma frequency and Fermi velocity", "method": {"name": "r²SCAN", "program": "The DFT code and BoltzTraP2 26.3.1", "known_error": "In our tests on 28 metals, its plasma frequencies missed the measured ones by 13% in the median and were mostly too high, most of all in the magnets Fe and FeSn, at 1.7 and 2.6 times the measured."}, "notes": ["BoltzTraP2 interpolated the bands from 896 irreducible k-points. The sums over the Fermi surface are at 300 K, without spin–orbit coupling. The plasma frequency is Drude's, unscreened. All electrons are taken to have one mean free path λ, which isn't calculated. Correlations that make electrons heavier are left out."], "structure": {"cell": {"a": 10.101, "b": 4.233, "c": 8.363, "beta": 95.52}, "sites": [["Ca", "2a", 0, 0, 0], ["Y", "4i", 0.3734, 0, 0.6183], ["Ni", "4i", 0.0806, 0, 0.6144], ["Ni", "4i", 0.2634, 0, 0.919], ["In", "4i", 0.3225, 0, 0.2248]], "relaxed_in": "r²SCAN", "starting_structure": "a calculated one from the Open Quantum Materials Database"}, "values": {"plasma_frequency_eV": 3.4, "rms_fermi_velocity_1e5_m_per_s": 3.73, "resistivity_times_mean_free_path_1e-16_ohm_m2": 17.5, "lowest_plasma_frequency_eV": 2.64, "highest_plasma_frequency_eV": 4.28, "resistivity_times_mean_free_path_along_best_axis_1e-16_ohm_m2": 12.0, "resistivity_times_mean_free_path_along_worst_axis_1e-16_ohm_m2": 26.2}, "ground_state": {"method": "r²SCAN", "program": "dft", "energy_above_hull_meV_per_atom": 97, "magnetic_order": "none"}, "notes_on_the_results": {"notes": ["The plasma frequency is 4.28 eV along b, 3.06 at 7° from c and 2.64 at 7° from the normal to the bc plane, with a root mean square of 3.40. On their own k-mesh, these sums have 0.63 states per eV and atom at the Fermi level.", "The resistivity times λ is 12.0 × 10⁻¹⁶ Ω m² along b, 20.0 at 9° from c and 26.2 at 9° from the normal to the bc plane, with a harmonic mean of 17.5."]}, "run_times": {"this_property": ["r²SCAN single point with band energies, 5 runs (9 atoms, 288 k-points): from 12 s (bands at 124 k-points) to 24 s (bands at 896 k-points) on 16 vCPUs, summing to 99 s.", "BoltzTraP2, band interpolation and Boltzmann transport, 3 runs (9 atoms, 7 bands): from 3 s (124 irreducible k-points) to 6 s (896 irreducible k-points) on 4 vCPUs (Intel Xeon), summing to 13 s.", "Together these used 27 vCPU-minutes."]}}